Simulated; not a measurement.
{"material": "TiPdGe on AlN(000-1)", "family": "contacts to nitride semiconductors", "design": {"semiconductor": "AlN", "face": "(000-1)", "contact": "TiPdGe"}, "name": "TiPdGe on AlN(000-1)", "semiconductor": "AlN", "semiconductor_face": "(000-1)", "contact": "TiPdGe", "contact_structure": "relaxed from COD 8102974", "contact_space_group": "P-62m", "spin": "none, so any magnetic order is left out", "terminating_element": null, "segregated_element": null, "method": "Periodic cells of alternating semiconductor and contact, each with two interfaces and its own orientation of the contact, which takes the strain. The learned potential PET-MAD chose each cell's endings and arrangement. Our DFT code then relaxed all but the semiconductor's middle in r²SCAN (PAW, 480 eV). A barrier joins r²SCAN's Fermi level to the bulk's HSE06 band edges through the electrostatic potential in that middle, with spin–orbit coupling in the valence edge. It is the named face's, and the interface energy is the mean of that face's and the opposite one's. The interface energy is against the bulk semiconductor and the strained contact, whose strain energy is the learned potential's, at the chemical potentials given, which are in the middle of any range that is left free, and against the pure element for any added atoms. That with no reservoir has each cell at the potentials that favour it least, of those that the two crystals allow. A relaxation has settled once its forces are under 0.12 eV/Å and the next step promises under 0.03 eV, or once they are under 0.35 eV/Å and two steps have gained under 0.03 eV.", "check_against_measurements": {"summary": "This method failed its comparison with measurements on such contacts. Against published electron barriers of 13 contacts on GaN and AlN, it was 1.16 eV off (root mean square), though studies of n-type and p-type layers differ by more than that among themselves. Within one study, the difference between two contacts was 1.00 eV off, which is worse than the 0.42 eV of predicting none. AlGaN₂, BN, most compounds and interface energies are unchecked. That comparison came before the search was made to favour stoichiometric faces, and a rerun of most of its cases was still worse than predicting none. The calculated gaps of GaN and AlN are 3.15 and 5.61 eV, against a measured 3.43 (Liu et al., MRS Proceedings) and 6.02 (Physical Review B 82, 075208, 2010). So these values are this method's, and aren't known to be a real contact's.", "properties": {}}, "notes": ["on this polar face the barrier is rough, as the potential's slope in the semiconductor's middle is followed in a straight line to the face", "every interface is clean and at 0 K; the search lets the outer 3 to 4 Å of each crystal mix, which for a reactive metal can take up most or all of the contact, as that may be only 11 Å thick", "the search is short and can miss the lowest arrangement, and the barriers have no image lowering or band bending", "the k-mesh is shifted to leave out the zone's centre, so states at a band's very edge aren't sampled; a negative barrier means that the Fermi level lies in the band, and its size is rough", "VASP supplied the band edges' small steps from the k-mesh to the true extrema, and the spin–orbit shift", "in choosing the cells, any more or less N than a stoichiometric face has was priced at whichever end of the semiconductor's range of chemical potentials favours it least", "the search could add or remove outer atoms, so the element that meets the contact needn't be the one that usually ends this face"], "electron_barrier_eV": 1.41, "hole_barrier_eV": 4.2, "hse06_band_gap_eV": 5.61, "interface_energy_J_per_m2": 1.97, "interface_energy_with_no_reservoir_J_per_m2": 2.4, "values_are": "means over the cells", "cells_without_a_result": 0, "barrier_standard_error_eV": 0.93, "barrier_standard_error_is": "from these cells' scatter", "chemical_potentials_against_the_elements_eV": {"Al": -1.63, "N": -1.63, "Ti": -0.71, "Pd": -0.71, "Ge": -0.71}, "cells": [{"contact_face": "(0001)", "contact_strains_percent": [-5.8, -5.8], "area_angstrom2": 33.4, "formula": "Al36Ge11N36Pd12Ti13", "electron_barrier_eV": 0.48, "hole_barrier_eV": 5.13, "interface_energy_J_per_m2": 1.91, "rough_electron_barrier_at_the_opposite_face_eV": 3.28, "k_mesh": [6, 6, 1], "largest_force_eV_per_angstrom": 0.037, "relaxation_settled": true, "thickest_mixed_layer_angstrom": 0.0, "contact_atoms": 36, "contact_atoms_over_3.6_angstrom_from_the_semiconductors": 27, "structure_from_the_learned_potential": {"lattice_angstrom": [[6.212, 0.0, 0.0], [3.106, 5.38, 0.0], [-1.397, 0.951, 38.782]], "species": ["Ge", "Ti", "Ti", "Ti", "Ge", "Pd", "Pd", "Ge", "Pd", "Al", "Al", "Al", "Al", "N", "N", "N", "N", "Al", "Al", "Al", "Al", "N", "N", "N", "N", "Al", "Al", "Al", "Al", "N", "N", "N", "N", "Al", "Al", "Al", "Al", "N", "N", "N", "N", "Al", "Al", "Al", "Al", "N", "N", "N", "N", "Al", "Al", "Al", "Al", "N", "N", "N", "N", "Al", "Al", "Al", "Al", "N", "N", "N", "N", "Al", "Al", "Al", "Al", "N", "N", "N", "N", "Al", "Al", "Al", "Al", "N", "N", "N", "N", "Ti", "Ti", "Ti", "Ti", "Ge", "Ge", "Pd", "Pd", "Pd", "Ti", "Ti", "Ti", "Ge", "Ge", "Ge", "Pd", "Pd", "Pd", "Ti", "Ti", "Ti", "Ge", "Ge", "Ge", "Pd", "Pd", "Pd"], "cartesian_positions_angstrom": [[1.409, 0.814, -14.715], [6.282, 3.146, -14.797], [4.056, 0.833, -14.792], [3.157, 3.917, -14.792], [4.502, 2.644, -12.851], [6.06, 0.84, -12.747], [2.162, 2.185, -12.739], [7.6, 4.429, -12.749], [5.272, 4.893, -12.66], [6.219, 0.022, -10.283], [6.193, 5.359, -10.268], [1.571, 2.686, -10.259], [4.661, 2.693, -10.247], [4.637, 0.892, -9.684], [3.115, 3.608, -9.678], [6.222, 3.564, -9.666], [1.558, 0.9, -9.646], [4.652, 0.894, -7.753], [3.108, 3.595, -7.75], [6.215, 3.58, -7.743], [1.553, 0.897, -7.732], [4.656, 2.688, -7.181], [6.212, 5.373, -7.175], [6.207, 0.004, -7.175], [1.559, 2.693, -7.174], [-0.002, 0.001, -5.264], [7.767, 2.691, -5.264], [6.213, 5.378, -5.264], [4.659, 2.689, -5.267], [4.657, 0.896, -4.685], [6.212, 3.585, -4.686], [1.553, 0.896, -4.687], [3.107, 3.587, -4.685], [4.659, 0.897, -2.781], [6.212, 3.586, -2.781], [1.553, 0.897, -2.781], [3.106, 3.586, -2.781], [0.0, 0.0, -2.193], [7.765, 2.69, -2.193], [6.212, 5.38, -2.193], [4.659, 2.69, -2.193], [0.0, 0.0, -0.294], [7.765, 2.69, -0.294], [6.212, 5.38, -0.294], [4.659, 2.69, -0.294], [4.659, 0.897, 0.294], [6.212, 3.586, 0.294], [1.553, 0.897, 0.294], [3.106, 3.586, 0.294], [4.659, 0.897, 2.193], [6.212, 3.586, 2.193], [1.553, 0.897, 2.193], [3.106, 3.586, 2.193], [0.0, 0.0, 2.781], [7.765, 2.69, 2.781], [6.212, 5.38, 2.781], [4.659, 2.69, 2.781], [0.001, 0.001, 4.66], [7.765, 2.69, 4.66], [6.213, 5.38, 4.66], [4.66, 2.69, 4.66], [4.659, 0.896, 5.295], [6.211, 3.587, 5.295], [1.554, 0.897, 5.295], [3.106, 3.586, 5.292], [3.105, 3.587, 7.157], [4.657, 0.894, 7.162], [1.555, 0.898, 7.162], [6.209, 3.589, 7.162], [7.763, 2.693, 7.8], [4.657, 2.688, 7.8], [0.003, 0.0, 7.8], [3.106, 0.0, 7.812], [7.765, 2.705, 9.647], [3.12, 5.374, 9.646], [4.649, 2.682, 9.647], [3.106, 0.0, 9.669], [3.107, 3.587, 10.365], [6.206, 3.584, 10.374], [4.664, 0.89, 10.373], [1.556, 0.904, 10.374], [6.21, 1.786, 11.787], [3.006, 1.83, 11.908], [4.672, 4.369, 11.91], [7.85, 4.552, 11.91], [6.208, 5.376, 13.954], [3.101, 3.578, 13.984], [0.774, 0.46, 14.02], [6.965, 3.126, 14.013], [4.671, 1.774, 14.021], [7.995, 4.89, 16.001], [2.634, 1.785, 16.002], [4.896, 4.072, 16.003], [6.212, 1.788, 16.016], [3.103, 3.581, 17.991], [6.209, 5.377, 17.993], [6.987, 3.139, 18.018], [0.776, 0.438, 18.018], [4.653, 1.788, 18.02], [7.987, 4.861, 19.998], [2.662, 1.791, 19.998], [4.876, 4.091, 19.999], [6.212, 1.787, 20.024], [3.1, 3.579, 21.994], [6.21, 5.378, 21.987], [6.983, 3.135, 22.032], [0.774, 0.438, 22.025], [4.658, 1.79, 22.035]]}, "structure_relaxed_in_r2scan": {"lattice_angstrom": [[6.212, 0.0, 0.0], [3.106, 5.38, 0.0], [-1.455, 0.927, 38.673]], "species": ["Ge", "Ti", "Ti", "Ti", "Ge", "Pd", "Pd", "Ge", "Pd", "Al", "Al", "Al", "Al", "N", "N", "N", "N", "Al", "Al", "Al", "Al", "N", "N", "N", "N", "Al", "Al", "Al", "Al", "N", "N", "N", "N", "Al", "Al", "Al", "Al", "N", "N", "N", "N", "Al", "Al", "Al", "Al", "N", "N", "N", "N", "Al", "Al", "Al", "Al", "N", "N", "N", "N", "Al", "Al", "Al", "Al", "N", "N", "N", "N", "Al", "Al", "Al", "Al", "N", "N", "N", "N", "Al", "Al", "Al", "Al", "N", "N", "N", "N", "Ti", "Ti", "Ti", "Ti", "Ge", "Ge", "Pd", "Pd", "Pd", "Ti", "Ti", "Ti", "Ge", "Ge", "Ge", "Pd", "Pd", "Pd", "Ti", "Ti", "Ti", "Ge", "Ge", "Ge", "Pd", "Pd", "Pd"], "cartesian_positions_angstrom": [[1.458, 0.86, -14.773], [6.36, 3.143, -14.737], [4.08, 0.856, -14.731], [3.239, 3.974, -14.729], [4.564, 2.658, -12.796], [6.142, 0.847, -12.796], [2.205, 2.2, -12.795], [7.67, 4.451, -12.667], [5.343, 4.933, -12.766], [6.208, 0.028, -10.329], [6.183, 5.354, -10.312], [1.576, 2.681, -10.313], [4.654, 2.689, -10.237], [4.627, 0.888, -9.675], [3.11, 3.614, -9.675], [6.225, 3.56, -9.668], [1.551, 0.897, -9.652], [4.646, 0.889, -7.779], [3.102, 3.597, -7.779], [6.216, 3.578, -7.774], [1.549, 0.895, -7.765], [4.653, 2.688, -7.176], [6.205, 5.37, -7.165], [6.203, 0.005, -7.165], [1.557, 2.69, -7.165], [-0.004, 0.001, -5.276], [7.765, 2.69, -5.276], [6.209, 5.376, -5.276], [4.656, 2.688, -5.282], [4.655, 0.896, -4.671], [6.21, 3.583, -4.671], [1.551, 0.896, -4.671], [3.105, 3.587, -4.671], [4.659, 0.897, -2.781], [6.212, 3.586, -2.781], [1.553, 0.897, -2.781], [3.106, 3.586, -2.781], [0.0, 0.0, -2.193], [7.765, 2.69, -2.193], [6.212, 5.38, -2.193], [4.659, 2.69, -2.193], [0.0, 0.0, -0.294], [7.765, 2.69, -0.294], [6.212, 5.38, -0.294], [4.659, 2.69, -0.294], [4.659, 0.897, 0.294], [6.212, 3.586, 0.294], [1.553, 0.897, 0.294], [3.106, 3.586, 0.294], [4.659, 0.897, 2.193], [6.212, 3.586, 2.193], [1.553, 0.897, 2.193], [3.106, 3.586, 2.193], [0.0, 0.0, 2.781], [7.765, 2.69, 2.781], [6.212, 5.38, 2.781], [4.659, 2.69, 2.781], [0.001, 0.0, 4.672], [7.764, 2.69, 4.672], [6.212, 5.379, 4.673], [4.659, 2.689, 4.672], [4.66, 0.896, 5.28], [6.211, 3.586, 5.28], [1.553, 0.897, 5.28], [3.106, 3.586, 5.279], [3.106, 3.586, 7.168], [4.66, 0.893, 7.17], [1.555, 0.898, 7.17], [6.21, 3.587, 7.17], [7.764, 2.693, 7.772], [4.657, 2.686, 7.772], [0.004, -0.001, 7.772], [3.106, -0.0, 7.771], [7.765, 2.704, 9.654], [3.12, 5.372, 9.654], [4.646, 2.681, 9.654], [3.106, -0.001, 9.656], [3.106, 3.586, 10.292], [6.203, 3.59, 10.294], [4.66, 0.885, 10.295], [1.562, 0.902, 10.294], [6.211, 1.794, 11.759], [3.022, 1.857, 11.858], [4.646, 4.373, 11.859], [7.864, 4.523, 11.859], [6.211, 5.376, 13.906], [3.107, 3.584, 13.984], [0.78, 0.461, 13.973], [6.973, 3.13, 13.973], [4.671, 1.777, 13.97], [7.99, 4.891, 15.975], [2.636, 1.788, 15.975], [4.9, 4.074, 15.977], [6.211, 1.79, 15.972], [3.102, 3.584, 17.964], [6.212, 5.381, 17.964], [6.991, 3.148, 17.952], [0.782, 0.432, 17.951], [4.646, 1.794, 17.954], [8.004, 4.893, 19.952], [2.629, 1.794, 19.953], [4.895, 4.067, 19.951], [6.212, 1.792, 19.938], [3.103, 3.584, 21.953], [6.213, 5.38, 21.947], [6.991, 3.147, 21.92], [0.782, 0.436, 21.921], [4.65, 1.794, 21.924]]}}, {"contact_face": "(10-10)", "contact_strains_percent": [-3.4, -5.8], "area_angstrom2": 66.8, "formula": "Al72Ge26N72Pd26Ti28", "electron_barrier_eV": 2.35, "hole_barrier_eV": 3.26, "interface_energy_J_per_m2": 2.03, "rough_electron_barrier_at_the_opposite_face_eV": 2.61, "k_mesh": [4, 4, 1], "largest_force_eV_per_angstrom": 0.119, "relaxation_settled": true, "thickest_mixed_layer_angstrom": 0.0, "contact_atoms": 80, "contact_atoms_over_3.6_angstrom_from_the_semiconductors": 62, "structure_from_the_learned_potential": {"lattice_angstrom": [[6.212, 0.0, 0.0], [0.0, 10.759, 0.0], [2.777, -2.437, 41.109]], "species": ["Pd", "Pd", "Pd", "Ge", "Ge", "Ge", "Ti", "Ti", "Ti", "Ti", "Ti", "Ti", "Ge", "Ge", "Ge", "Pd", "Pd", "Pd", "Al", "Al", "Al", "Al", "Al", "Al", "Al", "Al", "N", "N", "N", "N", "N", "N", "N", "N", "Al", "Al", "Al", "Al", "Al", "Al", "Al", "Al", "N", "N", "N", "N", "N", "N", "N", "N", "Al", "Al", "Al", "Al", "Al", "Al", "Al", "Al", "N", "N", "N", "N", "N", "N", "N", "N", "Al", "Al", "Al", "Al", "Al", "Al", "Al", "Al", "N", "N", "N", "N", "N", "N", "N", "N", "Al", "Al", "Al", "Al", "Al", "Al", "Al", "Al", "N", "N", "N", "N", "N", "N", "N", "N", "Al", "Al", "Al", "Al", "Al", "Al", "Al", "Al", "N", "N", "N", "N", "N", "N", "N", "N", "Al", "Al", "Al", "Al", "Al", "Al", "Al", "Al", "N", "N", "N", "N", "N", "N", "N", "N", "Al", "Al", "Al", "Al", "Al", "Al", "Al", "Al", "N", "N", "N", "N", "N", "N", "N", "N", "Al", "Al", "Al", "Al", "Al", "Al", "Al", "Al", "N", "N", "N", "N", "N", "N", "N", "N", "Ti", "Ti", "Ge", "Ti", "Ti", "Pd", "Pd", "Ge", "Pd", "Pd", "Pd", "Ge", "Ge", "Ge", "Ti", "Ti", "Ti", "Ti", "Ti", "Ti", "Ge", "Ge", "Ge", "Pd", "Pd", "Pd", "Ti", "Ti", "Ti", "Pd", "Pd", "Pd", "Ge", "Ge", "Ge", "Pd", "Pd", "Pd", "Ge", "Ge", "Ge", "Ti", "Ti", "Ti", "Ti", "Ti", "Ti", "Ge", "Ge", "Ge", "Pd", "Pd", "Pd", "Ti", "Ti", "Ti", "Pd", "Pd", "Pd", "Ge", "Ge", "Ge"], "cartesian_positions_angstrom": [[1.206, 1.981, -15.238], [1.239, 5.47, -15.17], [1.195, 9.006, -15.164], [5.009, 1.904, -15.005], [5.049, 5.493, -14.932], [4.984, 9.058, -14.929], [3.115, 0.112, -14.404], [3.205, 3.69, -14.33], [3.211, 7.284, -14.163], [0.081, 0.13, -13.507], [0.022, 7.28, -13.311], [0.055, 3.642, -13.27], [1.914, 1.895, -12.783], [1.861, 5.457, -12.717], [1.884, 9.105, -12.698], [4.4, 1.753, -12.532], [4.357, 5.324, -12.437], [4.411, 9.501, -12.397], [6.206, 5.395, -10.383], [6.125, 10.723, -10.338], [3.179, 10.726, -10.303], [1.558, 2.65, -10.252], [4.652, 2.692, -10.246], [4.67, 8.108, -10.244], [3.129, 5.383, -10.185], [1.546, 8.112, -10.186], [1.55, 0.83, -9.764], [0.019, 3.597, -9.739], [1.55, 6.299, -9.704], [3.088, 3.58, -9.672], [4.682, 6.308, -9.661], [3.108, 8.958, -9.612], [0.002, 8.973, -9.617], [4.658, 0.905, -9.602], [1.549, 0.869, -7.788], [0.005, 3.593, -7.773], [1.545, 6.282, -7.753], [3.101, 3.579, -7.743], [4.672, 6.288, -7.731], [6.21, 8.974, -7.712], [3.108, 8.968, -7.702], [4.659, 0.896, -7.713], [1.546, 2.671, -7.214], [3.105, 5.382, -7.201], [0.006, 5.375, -7.187], [4.666, 2.704, -7.186], [1.551, 8.063, -7.166], [3.097, 0.004, -7.165], [0.006, 0.004, -7.163], [4.661, 8.07, -7.154], [0.004, 5.376, -5.267], [1.553, 8.066, -5.255], [0.005, 0.004, -5.256], [1.55, 2.683, -5.28], [3.105, 5.379, -5.272], [4.66, 8.068, -5.249], [3.101, 10.763, -5.257], [4.663, 2.694, -5.268], [4.659, 6.27, -4.691], [6.213, 8.966, -4.684], [4.658, 0.9, -4.691], [6.216, 3.584, -4.692], [1.554, 6.273, -4.689], [3.104, 8.966, -4.686], [1.553, 0.9, -4.682], [3.102, 3.585, -4.7], [4.659, 6.276, -2.781], [6.212, 8.966, -2.781], [4.659, 0.897, -2.781], [6.212, 3.586, -2.781], [1.553, 6.276, -2.781], [3.106, 8.966, -2.781], [1.553, 0.897, -2.781], [3.106, 3.586, -2.781], [0.0, 5.38, -2.193], [1.553, 8.069, -2.193], [0.0, 0.0, -2.193], [1.553, 2.69, -2.193], [3.106, 5.38, -2.193], [4.659, 8.069, -2.193], [3.106, 10.759, -2.193], [4.659, 2.69, -2.193], [0.0, 5.38, -0.294], [1.553, 8.069, -0.294], [0.0, 0.0, -0.294], [1.553, 2.69, -0.294], [3.106, 5.38, -0.294], [4.659, 8.069, -0.294], [3.106, 10.759, -0.294], [4.659, 2.69, -0.294], [4.659, 6.276, 0.294], [6.212, 8.966, 0.294], [4.659, 0.897, 0.294], [6.212, 3.586, 0.294], [1.553, 6.276, 0.294], [3.106, 8.966, 0.294], [1.553, 0.897, 0.294], [3.106, 3.586, 0.294], [4.659, 6.276, 2.193], [6.212, 8.966, 2.193], [4.659, 0.897, 2.193], [6.212, 3.586, 2.193], [1.553, 6.276, 2.193], [3.106, 8.966, 2.193], [1.553, 0.897, 2.193], [3.106, 3.586, 2.193], [0.0, 5.38, 2.781], [1.553, 8.069, 2.781], [0.0, 0.0, 2.781], [1.553, 2.69, 2.781], [3.106, 5.38, 2.781], [4.659, 8.069, 2.781], [3.106, 10.759, 2.781], [4.659, 2.69, 2.781], [0.003, 5.373, 4.67], [1.553, 8.072, 4.665], [-0.001, 0.004, 4.674], [1.552, 2.688, 4.678], [3.114, 5.379, 4.664], [4.661, 8.073, 4.669], [3.108, 10.762, 4.674], [4.655, 2.686, 4.676], [4.664, 6.28, 5.272], [6.214, 8.97, 5.285], [4.659, 0.894, 5.307], [6.206, 3.579, 5.28], [1.56, 6.276, 5.262], [3.103, 8.967, 5.276], [1.552, 0.89, 5.29], [3.104, 3.592, 5.286], [1.568, 6.27, 7.13], [4.678, 6.294, 7.147], [3.1, 8.97, 7.15], [6.196, 3.564, 7.165], [6.209, 8.982, 7.166], [3.1, 3.591, 7.173], [1.552, 0.886, 7.177], [4.656, 0.899, 7.206], [0.022, 5.377, 7.73], [1.551, 2.677, 7.758], [4.652, 8.091, 7.764], [1.548, 8.052, 7.771], [3.126, 5.411, 7.783], [3.1, 10.74, 7.812], [4.63, 2.695, 7.813], [0.006, 10.754, 7.842], [0.02, 5.318, 9.584], [1.543, 8.02, 9.619], [1.527, 2.694, 9.63], [4.638, 8.102, 9.63], [3.222, 5.462, 9.65], [3.094, 10.726, 9.688], [4.595, 2.748, 9.722], [0.029, 10.736, 9.745], [6.201, 3.568, 10.171], [4.809, 6.347, 10.227], [4.642, 0.899, 10.249], [2.992, 3.695, 10.286], [0.006, 8.879, 10.31], [3.059, 8.912, 10.309], [1.592, 0.91, 10.333], [1.538, 6.226, 10.42], [6.131, 7.032, 11.829], [2.006, 4.683, 11.901], [4.735, 0.966, 12.195], [2.56, 8.568, 12.229], [1.89, 1.149, 12.318], [6.186, 3.179, 12.348], [0.108, 9.657, 12.43], [4.365, 5.0, 12.696], [3.87, 2.784, 13.729], [4.06, 7.12, 13.806], [3.977, 9.962, 13.815], [1.567, 6.661, 13.886], [1.547, 3.06, 14.198], [1.615, 10.171, 14.29], [5.936, 1.208, 14.572], [5.98, 4.918, 14.691], [6.023, 8.409, 14.858], [2.834, 1.25, 15.775], [2.932, 4.897, 15.471], [2.845, 8.403, 15.845], [4.677, 10.244, 16.26], [4.693, 3.055, 16.171], [4.703, 6.618, 16.308], [0.84, 10.263, 16.652], [0.856, 3.034, 16.568], [0.937, 6.592, 16.491], [5.245, 1.273, 18.202], [5.254, 4.825, 18.226], [5.246, 8.43, 18.22], [3.202, 10.215, 18.239], [3.23, 3.073, 18.169], [3.203, 6.619, 18.248], [1.575, 1.282, 18.265], [1.565, 4.834, 18.165], [1.543, 8.407, 18.231], [0.877, 10.217, 19.874], [0.884, 3.075, 19.871], [0.885, 6.612, 19.87], [4.709, 10.226, 20.181], [4.703, 3.051, 20.169], [4.716, 6.629, 20.186], [2.868, 1.263, 20.708], [2.858, 4.843, 20.693], [2.864, 8.42, 20.69], [5.969, 1.262, 21.74], [5.958, 4.841, 21.76], [5.961, 8.422, 21.758], [1.612, 10.219, 22.255], [1.606, 3.056, 22.267], [1.608, 6.629, 22.266], [3.993, 10.208, 22.575], [3.997, 3.07, 22.578], [3.995, 6.626, 22.587], [2.147, 1.265, 24.207], [2.148, 4.844, 24.22], [2.137, 8.412, 24.218], [0.079, 10.214, 24.169], [0.109, 3.06, 24.233], [0.085, 6.631, 24.209], [4.674, 1.279, 24.216], [4.67, 4.829, 24.292], [4.638, 8.417, 24.277]]}, "structure_relaxed_in_r2scan": {"lattice_angstrom": [[6.212, 0.0, 0.0], [0.0, 10.759, 0.0], [2.697, -2.53, 41.07]], "species": ["Pd", "Pd", "Pd", "Ge", "Ge", "Ge", "Ti", "Ti", "Ti", "Ti", "Ti", "Ti", "Ge", "Ge", "Ge", "Pd", "Pd", "Pd", "Al", "Al", "Al", "Al", "Al", "Al", "Al", "Al", "N", "N", "N", "N", "N", "N", "N", "N", "Al", "Al", "Al", "Al", "Al", "Al", "Al", "Al", "N", "N", "N", "N", "N", "N", "N", "N", "Al", "Al", "Al", "Al", "Al", "Al", "Al", "Al", "N", "N", "N", "N", "N", "N", "N", "N", "Al", "Al", "Al", "Al", "Al", "Al", "Al", "Al", "N", "N", "N", "N", "N", "N", "N", "N", "Al", "Al", "Al", "Al", "Al", "Al", "Al", "Al", "N", "N", "N", "N", "N", "N", "N", "N", "Al", "Al", "Al", "Al", "Al", "Al", "Al", "Al", "N", "N", "N", "N", "N", "N", "N", "N", "Al", "Al", "Al", "Al", "Al", "Al", "Al", "Al", "N", "N", "N", "N", "N", "N", "N", "N", "Al", "Al", "Al", "Al", "Al", "Al", "Al", "Al", "N", "N", "N", "N", "N", "N", "N", "N", "Al", "Al", "Al", "Al", "Al", "Al", "Al", "Al", "N", "N", "N", "N", "N", "N", "N", "N", "Ti", "Ti", "Ge", "Ti", "Ti", "Pd", "Pd", "Ge", "Pd", "Pd", "Pd", "Ge", "Ge", "Ge", "Ti", "Ti", "Ti", "Ti", "Ti", "Ti", "Ge", "Ge", "Ge", "Pd", "Pd", "Pd", "Ti", "Ti", "Ti", "Pd", "Pd", "Pd", "Ge", "Ge", "Ge", "Pd", "Pd", "Pd", "Ge", "Ge", "Ge", "Ti", "Ti", "Ti", "Ti", "Ti", "Ti", "Ge", "Ge", "Ge", "Pd", "Pd", "Pd", "Ti", "Ti", "Ti", "Pd", "Pd", "Pd", "Ge", "Ge", "Ge"], "cartesian_positions_angstrom": [[1.317, 2.064, -15.201], [1.323, 5.572, -15.156], [1.307, 9.095, -15.112], [5.114, 2.003, -14.99], [5.133, 5.61, -14.892], [5.097, 9.159, -14.899], [3.194, 0.207, -14.31], [3.309, 3.783, -14.306], [3.282, 7.425, -14.162], [0.165, 0.245, -13.503], [0.115, 7.38, -13.3], [0.138, 3.764, -13.341], [1.978, 2.031, -12.749], [1.939, 5.54, -12.719], [1.945, 9.204, -12.637], [4.475, 1.868, -12.569], [4.434, 5.479, -12.443], [4.504, 9.568, -12.42], [6.197, 5.397, -10.344], [6.116, 10.727, -10.381], [3.179, 10.722, -10.339], [1.562, 2.649, -10.258], [4.65, 2.722, -10.27], [4.671, 8.083, -10.306], [3.118, 5.383, -10.227], [1.551, 8.123, -10.195], [1.546, 0.83, -9.761], [0.027, 3.599, -9.705], [1.543, 6.303, -9.697], [3.082, 3.592, -9.659], [4.669, 6.295, -9.639], [3.118, 8.949, -9.619], [-0.005, 8.968, -9.632], [4.653, 0.925, -9.622], [1.545, 0.861, -7.818], [0.005, 3.586, -7.781], [1.542, 6.28, -7.769], [3.097, 3.579, -7.758], [4.662, 6.279, -7.743], [6.202, 8.969, -7.745], [3.112, 8.961, -7.734], [4.655, 0.898, -7.748], [1.547, 2.662, -7.199], [3.096, 5.379, -7.181], [0.003, 5.372, -7.174], [4.661, 2.701, -7.177], [1.548, 8.065, -7.163], [3.097, -0.001, -7.168], [-0.001, -0.0, -7.165], [4.66, 8.064, -7.146], [0.001, 5.373, -5.271], [1.55, 8.066, -5.266], [0.0, 0.001, -5.27], [1.548, 2.677, -5.286], [3.1, 5.376, -5.274], [4.658, 8.067, -5.257], [3.1, 10.76, -5.271], [4.659, 2.692, -5.275], [4.657, 6.269, -4.681], [6.211, 8.967, -4.676], [4.656, 0.898, -4.683], [6.214, 3.582, -4.683], [1.551, 6.274, -4.679], [3.103, 8.966, -4.678], [1.551, 0.895, -4.676], [3.1, 3.582, -4.688], [4.659, 6.276, -2.781], [6.212, 8.966, -2.781], [4.659, 0.897, -2.781], [6.212, 3.586, -2.781], [1.553, 6.276, -2.781], [3.106, 8.966, -2.781], [1.553, 0.897, -2.781], [3.106, 3.586, -2.781], [0.0, 5.38, -2.193], [1.553, 8.069, -2.193], [0.0, 0.0, -2.193], [1.553, 2.69, -2.193], [3.106, 5.38, -2.193], [4.659, 8.069, -2.193], [3.106, 10.759, -2.193], [4.659, 2.69, -2.193], [0.0, 5.38, -0.294], [1.553, 8.069, -0.294], [0.0, 0.0, -0.294], [1.553, 2.69, -0.294], [3.106, 5.38, -0.294], [4.659, 8.069, -0.294], [3.106, 10.759, -0.294], [4.659, 2.69, -0.294], [4.659, 6.276, 0.294], [6.212, 8.966, 0.294], [4.659, 0.897, 0.294], [6.212, 3.586, 0.294], [1.553, 6.276, 0.294], [3.106, 8.966, 0.294], [1.553, 0.897, 0.294], [3.106, 3.586, 0.294], [4.659, 6.276, 2.193], [6.212, 8.966, 2.193], [4.659, 0.897, 2.193], [6.212, 3.586, 2.193], [1.553, 6.276, 2.193], [3.106, 8.966, 2.193], [1.553, 0.897, 2.193], [3.106, 3.586, 2.193], [0.0, 5.38, 2.781], [1.553, 8.069, 2.781], [0.0, 0.0, 2.781], [1.553, 2.69, 2.781], [3.106, 5.38, 2.781], [4.659, 8.069, 2.781], [3.106, 10.759, 2.781], [4.659, 2.69, 2.781], [0.003, 5.375, 4.681], [1.552, 8.073, 4.674], [0.001, 0.001, 4.686], [1.553, 2.688, 4.685], [3.114, 5.381, 4.672], [4.661, 8.074, 4.681], [3.11, 10.76, 4.68], [4.656, 2.687, 4.685], [4.664, 6.283, 5.263], [6.216, 8.968, 5.283], [4.659, 0.893, 5.292], [6.208, 3.579, 5.269], [1.561, 6.28, 5.252], [3.103, 8.968, 5.274], [1.558, 0.89, 5.277], [3.104, 3.594, 5.269], [1.571, 6.275, 7.135], [4.678, 6.297, 7.158], [3.101, 8.967, 7.17], [6.202, 3.563, 7.174], [6.212, 8.973, 7.187], [3.099, 3.594, 7.172], [1.564, 0.887, 7.179], [4.659, 0.897, 7.205], [0.026, 5.377, 7.697], [1.558, 2.674, 7.738], [4.65, 8.089, 7.756], [1.555, 8.048, 7.773], [3.124, 5.409, 7.753], [3.108, 10.741, 7.808], [4.629, 2.694, 7.77], [0.014, 10.759, 7.794], [0.021, 5.32, 9.569], [1.536, 8.02, 9.663], [1.536, 2.702, 9.638], [4.64, 8.092, 9.664], [3.211, 5.456, 9.641], [3.114, 10.719, 9.718], [4.586, 2.754, 9.7], [0.043, 10.731, 9.706], [6.19, 3.565, 10.097], [4.798, 6.325, 10.194], [4.67, 0.916, 10.205], [3.012, 3.695, 10.245], [-0.002, 8.914, 10.229], [3.059, 8.916, 10.329], [1.598, 0.912, 10.308], [1.538, 6.203, 10.376], [6.136, 6.881, 11.873], [2.062, 4.669, 11.928], [5.049, 1.007, 12.1], [2.622, 8.658, 12.306], [1.733, 1.092, 12.3], [6.194, 3.286, 12.283], [-0.038, 9.501, 12.399], [4.347, 4.899, 12.846], [3.883, 2.582, 13.672], [4.07, 7.136, 13.71], [3.887, 10.45, 13.779], [1.577, 6.692, 13.908], [1.568, 3.054, 14.135], [1.536, 10.135, 14.247], [5.971, 1.204, 14.678], [6.029, 4.912, 14.726], [5.941, 8.399, 14.799], [2.788, 1.26, 15.802], [2.953, 4.889, 15.447], [2.833, 8.436, 15.778], [4.645, 10.234, 16.243], [4.667, 3.048, 16.165], [4.693, 6.626, 16.275], [0.818, 10.267, 16.632], [0.849, 3.029, 16.532], [0.936, 6.637, 16.476], [5.219, 1.27, 18.205], [5.234, 4.833, 18.218], [5.22, 8.43, 18.217], [3.183, 10.234, 18.22], [3.213, 3.074, 18.171], [3.199, 6.621, 18.214], [1.533, 1.29, 18.272], [1.551, 4.844, 18.111], [1.532, 8.415, 18.223], [0.866, 10.216, 19.865], [0.882, 3.114, 19.853], [0.889, 6.599, 19.854], [4.689, 10.228, 20.17], [4.698, 3.06, 20.163], [4.708, 6.634, 20.169], [2.84, 1.277, 20.685], [2.842, 4.848, 20.665], [2.841, 8.422, 20.676], [5.948, 1.268, 21.745], [5.938, 4.85, 21.774], [5.941, 8.425, 21.762], [1.6, 10.229, 22.25], [1.592, 3.064, 22.262], [1.596, 6.633, 22.264], [3.991, 10.221, 22.567], [3.994, 3.075, 22.57], [3.997, 6.628, 22.573], [2.138, 1.276, 24.194], [2.142, 4.855, 24.206], [2.127, 8.418, 24.181], [0.08, 10.209, 24.186], [0.114, 3.065, 24.248], [0.087, 6.647, 24.24], [4.667, 1.282, 24.211], [4.662, 4.839, 24.274], [4.617, 8.417, 24.272]]}}], "notes_on_the_results": {"notes": ["the search could add or remove atoms at the chemical potentials given, as if from a reservoir, and the interface energy includes what that gained; had the two crystals been their only source, with pure elements left over, the same cells would give 2.40 J/m², or less if those elements reacted in turn"]}, "run_times": ["structure search with the learned potential PET-MAD, 2 runs (108 to 224 atoms): 339 to 688 s each on 16 vCPUs (Intel Xeon).", "r²SCAN relaxation in our DFT code, 2 runs (108 to 224 atoms): 314 to 457 s each on 16 vCPUs (AMD EPYC, Intel Xeon).", "r²SCAN single point in our DFT code (108 atoms): 415 s on 16 vCPUs (AMD EPYC).", "r²SCAN single point in our DFT code (224 atoms): 362 s on 16 vCPUs (AMD EPYC)."]}